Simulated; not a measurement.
{"formula": "CaO2", "space_group": "C2/c", "property": "point defect", "of": {"defect": "N on O's site"}, "method": {"name": "HSE06 supercell at one k-point, with the atoms held where r²SCAN left them after a search in PBEsol, and corrected for its size", "program": "VASP 6.6.1, with our DFT code for the band gap and the permittivities, and pydefect 0.10.1 for the correction"}, "notes": ["Charges from +1 to −1 were calculated, in a supercell of 72 atoms whose images lie 10.6 Å apart. There, at one mean-value k-point, away from Γ, VASP relaxed ten defect structures with PBEsol, and then, with r²SCAN, the best at each charge that the defect held. A relaxation stops, often at its first step in the second functional, once it is predicted to gain under 4 meV more in the first or 8 meV in the second, and that gain is counted. One that runs out of steps may have up to 50 meV left. The size correction (after Kumagai and Oba) uses a static permittivity of 7.7 to 9.2 by axis.", "Each charge's spin was chosen at a k-point that splits degenerate levels, and in PBEsol unless another came close there, so a higher one may be the true one. Only the nearest neighbours are listed, so longer bonds may be left out.", "The remaining notes are on the crystal's structure and ground state.", "The gap in r²SCAN is typically 20 to 30% too narrow, by our tests."], "caution": "Some of these results are doubtful; see the notes after them.", "structure": {"cell": {"a": 6.768, "b": 3.636, "c": 6.995, "beta": 118.15}, "sites": [["Ca", "4e", 0, 0.1422, 0.25], ["O", "8f", 0.2434, 0.1434, 0.0879]], "relaxed_in": "r²SCAN", "starting_structure": "a calculated one from the Open Quantum Materials Database"}, "values": {"host_band_gap_eV": 5.17, "stable_charges": [1, 0, -1], "transition_levels": [{"charges": "+1/0", "above_valence_band_eV": 1.81, "below_conduction_band_eV": 3.36}, {"charges": "0/-1", "above_valence_band_eV": 2.99, "below_conduction_band_eV": 2.18}]}, "ground_state": {"method": "r²SCAN", "program": "our DFT code", "energy_above_hull_meV_per_atom": 0, "magnetic_order": "none"}, "notes_on_the_results": {"notes": ["VASP then ran HSE06 on three of the defect's structures and on the perfect cell, with the atoms held. Those are the states that were stable in r²SCAN or might become so, and the hybrid hasn't tested any other charge. The valence-band top is the perfect cell's highest level, moved by r²SCAN's step from its k-point to the true top, and the gap of 5.2 eV is HSE06's by our DFT code.", "As the Fermi level rises through the gap, the defect's charge goes from +1 to 0, then −1. (+1/0) lies 1.81 eV above the valence-band top and 3.36 eV below the conduction-band bottom. (0/−1) lies 2.99 eV above the valence-band top and 2.18 eV below the conduction-band bottom.", "Counting from the valence-band top, the study from r²SCAN's energies, in the same gap, has (+1/0) at 1.68 eV; (0/−1) at 2.85 eV.", "At a charge of −1, it has 1 O at 1.52 Å, where O had 1 O at 1.49 Å. At a charge of 0, with one unpaired electron and 92% of the atoms' spin on one N and one O, it has 1 O at 1.38 Å, where O had 1 O at 1.49 Å. At a charge of +1, with two unpaired electrons and 94% of the atoms' spin on one N and one O, it has 1 O at 1.27 Å, where O had 1 O at 1.49 Å.", "At a charge of +1, HSE06 leaves a force of 0.9 eV/Å, net of any in the perfect cell, on an atom, so that state might gain up to some tenths of an eV by relaxing.", "In the study in r²SCAN, the last electron at a charge of −1 is bound hardly more deeply, if at all, than one that traps itself in the perfect crystal, which gains 2.43 eV with its self-interaction avoided. So it may belong or pass to the host, and that charge may not be stable. HSE06 often makes so wide a gap too narrow, by a few tenths of an eV or, in the widest, by over 2 eV, so levels may lie further from one edge or both than is given, and one just inside the true gap may be missed.", "Another form of this crystal is 4 meV per atom lower, so this one may be unstable to a distortion that this supercell can't hold."], "on_the_method": {"known_error": "Only two deep acceptors' levels were checked, which were 0.06 and 0.13 eV deeper than measured."}}, "run_times": {"this_property": ["Our DFT code, r²SCAN single point (6 atoms, 128 k-points): 6 s on 4 vCPUs (AMD EPYC).", "Our DFT code, HSE06 single point with band energies (6 atoms, 64 k-points, bands at 2 k-points): 16 s on 16 vCPUs (AMD EPYC).", "Our DFT code, r²SCAN single point with band energies (6 atoms, 256 k-points, bands at 4 k-points): 6 s on 4 vCPUs (AMD EPYC).", "Our DFT code, r²SCAN DFPT Γ-point phonons, permittivity and Born charges with their ground state (6 atoms, 128 k-points, further k-points of its own for the field's response): 12 s on 16 vCPUs (AMD EPYC).", "pydefect, finite-size charge corrections, 11 runs: 1 to 3 s each on 4 vCPUs (AMD EPYC), summing to 23 s.", "Its runs, timed or not, include those on the perfect crystal, and the semilocal search for the defect's structures."]}}